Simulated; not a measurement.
{"formula": "BaFe(BO3)2", "space_group": "P-1", "property": "magnetic ground state among collinear orders", "method": {"name": "r²SCAN+U (U = 2.5 eV on Fe)", "program": "dft", "known_error": "On oxides and halides with a U in our tests, it told rightly whether a magnet has a net moment or is an antiferromagnet in 158 of 184, missed measured ordered moments by 0.3 μB on average, and gave an order to 10 of 11 that really have none. Its competing phases and elements may have used one too. Put on one zero, their energies agreed within 0.13 meV per atom in nine of ten, but about one magnetic run in fifty ended in another state."}, "notes": ["The moments are spins alone, and a site's is that within a sphere whose radius is about 0.4 of its atom's shortest bond.", "A label such as O3 counts that element's sites, in the structure's order.", "In our tests on oxides, the gap in r²SCAN with a U missed measured ones by 0.5 eV on average, and was about as often too wide as too narrow."], "caution": "Some of these results are doubtful; see the notes after them.", "values": {"magnetic_order": "antiferromagnetic", "kind_of_order_is_decided_in_this_method": false, "net_moment_μB_per_formula_unit": 0.0, "site_moments_μB": {"Fe": [3.57, -3.57], "O3": [0.1, -0.1]}, "list_of_orders": [{"order": "parallel spins", "energy_meV_per_magnetic_atom": 0}, {"order": "spins opposed in none of the Fe–Fe pairs at 4.97 Å and all at 6.36 Å", "energy_meV_per_magnetic_atom": 14.3}, {"order": "the ground state's order (spins opposed in 2/3 of the Fe–Fe pairs at 4.97 Å and 2/3 at 6.36 Å)", "energy_meV_per_magnetic_atom": 15.6}, {"order": "spins opposed in 2/3 of the Fe–Fe pairs at 4.97 Å and 1/3 at 6.36 Å", "energy_meV_per_magnetic_atom": 18.7}]}, "structure": {"cell": {"a": 4.835, "b": 4.971, "c": 6.354, "alpha": 91.69, "beta": 111.01, "gamma": 118.51}, "sites": [["Ba", "1a", 0, 0, 0], ["Fe", "1g", 0, 0.5, 0.5], ["B", "2i", 0.4562, 0.2353, 0.6834], ["O", "2i", 0.227, 0.3185, 0.6993], ["O", "2i", 0.2356, 0.5265, 0.3121], ["O", "2i", 0.3978, 0.9462, 0.7082]], "relaxed_in": "r²SCAN+U (U = 2.5 eV on Fe)", "starting_structure": "a calculated one from the Alexandria database"}, "ground_state": {"method": "r²SCAN+U", "program": "dft", "energy_above_hull_meV_per_atom": 85}, "notes_on_the_results": {"notes": ["By their coarse meshes of k-points, the list's energies can be several meV off.", "The crystal's relaxation began in space group R-3 with 10 atoms in the primitive cell, and didn't keep that symmetry.", "The magnetic order is undecided, since the states that were compared may fill their orbitals differently. The values are for the one that ends lowest. Spins are parallel out to 4.84 Å, and opposed in all of the Fe–Fe pairs at 4.97 Å and in all at 5.01 Å. The spins form alternating (0 1 −1) layers, 3.9 Å apart.", "This is the lowest state found from eight collinear starts. The list's distances and energies, per Fe, are from rougher runs with fewer k-points, on the structure to which parallel spins first relaxed. With the two compared states relaxed and with the full k-points, this state lies 21 meV per Fe below parallel spins. The list leaves out further states, from +20 up.", "This order ends lower than in the list, after a relaxation that strains the crystal by up to 3.3% and shifts atoms by up to 0.12 Å.", "The starting structure's symmetry leaves electrons in a partly filled degenerate level, which this order's lower symmetry splits. Parallel spins weren't found with it split alike, so the difference between the two isn't a coupling of spins alone.", "The electrons with a U may settle in several states, and this is the lowest that a search found in this cell."]}}